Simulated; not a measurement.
{"formula": "La2O2(CO3)", "space_group": "C2/c", "property": "Seebeck coefficient against doping and temperature", "of": {"carriers": "holes"}, "method": {"name": "Boltzmann equation at a constant relaxation time, on HSE06's bands with spin–orbit coupling, as our own script fitted them to its levels and r²SCAN's", "program": "The DFT code and BoltzTraP2 26.3.1", "known_error": "In our only tests with gaps over 1 eV in r²SCAN, on three oxides and TiCoSb, whose gaps reach 2.2 eV, it fell short of all 14 measured coefficients, typically by a third. Our checks add no k-points between the lines that a note describes, so a value can occasionally be off by several times what they show, above all where many bands cross near an edge, as in a supercell."}, "notes": ["Each mass is that of one parabolic band with as many holes and the same conductivity or Seebeck coefficient.", "While one sign of carrier conducts, the coefficient depends on how the relaxation time changes with energy, and not on its length. The second set of values has scattering in proportion to the density of states, which in doped crystals missed measurements by more, nearly always falling short, and sometimes had the wrong sign.", "The highest power factor is sought among the dopings of 10¹⁷ to 10²¹ per cm³ that give the coefficient the carriers' own sign, and leave the Fermi level within 0.5 eV of the gap.", "Doping only moves the Fermi level in the static crystal's bands, which is crude at 10²¹ per cm³. Phonon drag and polarons are left out, and whether the crystal can be so doped or so heated isn't calculated.", "The remaining notes are on the crystal's structure and ground state.", "The gap in r²SCAN is typically 20 to 30% too narrow, by our tests."], "caution": "Some of these results are doubtful; see the notes after them.", "structure": {"cell": {"a": 12.234, "b": 7.064, "c": 16.494, "beta": 104.3}, "sites": [["La", "8f", 0.0518, 0.0871, 0.4051], ["La", "8f", 0.1136, 0.4185, 0.5969], ["La", "8f", 0.2164, 0.419, 0.9055], ["C", "4e", 0, 0.804, 0.25], ["C", "8f", 0.1931, 0.223, 0.2498], ["O", "4e", 0, 0.9851, 0.25], ["O", "8f", 0.0235, 0.2838, 0.8205], ["O", "8f", 0.0667, 0.4157, 0.4475], ["O", "8f", 0.103, 0.0815, 0.559], ["O", "8f", 0.1248, 0.2682, 0.1799], ["O", "8f", 0.1743, 0.2658, 0.321], ["O", "8f", 0.2168, 0.3677, 0.7514], ["O", "8f", 0.2296, 0.0844, 0.9408]], "relaxed_in": "r²SCAN", "starting_structure": "a calculated one from the Materials Project"}, "values": {"net_doping_per_cm3": [1e+18, 1e+19, 1e+20, 1e+21], "seebeck_coefficient_microvolt_per_K": {"300 K": [656, 458, 264, 91], "600 K": [729, 530, 332, 138], "900 K": [761, 562, 364, 165]}, "seebeck_coefficient_with_scattering_by_density_of_states_microvolt_per_K": {"300 K": [609, 411, 222, 81], "600 K": [700, 502, 305, 120], "900 K": [735, 537, 338, 141]}, "seebeck_coefficient_by_axis_microvolt_per_K": {"best conducting": {"300 K": [658, 460, 266, 92], "600 K": [730, 531, 334, 138], "900 K": [760, 562, 363, 164]}, "second": {"300 K": [659, 461, 266, 92], "600 K": [730, 532, 334, 139], "900 K": [761, 563, 364, 165]}, "third": {"300 K": [593, 395, 201, 37], "600 K": [679, 480, 285, null], "900 K": [null, null, null, null]}}, "conductivity_over_relaxation_time_1e18_per_ohm_m_s": {"300 K": [0.014, 0.14, 1.4, 13], "600 K": [0.013, 0.13, 1.3, 12], "900 K": [0.011, 0.11, 1.1, 10]}, "conductivity_over_relaxation_time_by_axis_1e18_per_ohm_m_s": {"best conducting": {"300 K": [0.02, 0.2, 2.0, 19], "600 K": [0.019, 0.19, 1.9, 18], "900 K": [0.016, 0.16, 1.6, 15]}, "second": {"300 K": [0.02, 0.2, 2.0, 19], "600 K": [0.019, 0.19, 1.9, 18], "900 K": [0.016, 0.16, 1.6, 15]}, "third": {"300 K": [0.002, 0.02, 0.18, 0.81], "600 K": [0.0011, 0.011, 0.11, null], "900 K": [null, null, null, null]}}, "fermi_level_below_the_valence_band_top_eV": {"300 K": [-0.13, -0.07, -0.01, 0.09], "600 K": [-0.32, -0.2, -0.08, 0.08], "900 K": [-0.53, -0.35, -0.17, 0.04]}, "conductivity_mass_in_electron_masses": {"300 K": [2.0, 2.0, 2.0, 2.1], "600 K": [2.2, 2.2, 2.2, 2.3], "900 K": [2.5, 2.5, 2.5, 2.7]}, "seebeck_mass_in_electron_masses": {"300 K": [3.5, 3.5, 3.5, 3.2], "600 K": [3.1, 3.1, 3.1, 2.7], "900 K": [2.6, 2.6, 2.6, 2.3]}, "highest_power_factor_over_relaxation_time_1e10_W_per_m_K2_s": {"300 K": 13, "600 K": 25, "900 K": 29}, "doping_at_that_power_factor_per_cm3": {"300 K": 4e+20, "600 K": 7e+20, "900 K": 8e+20}, "seebeck_coefficient_at_that_power_factor_microvolt_per_K": {"300 K": 150, "600 K": 174, "900 K": 185}, "gap_of_these_bands_eV": 5.46}, "ground_state": {"method": "r²SCAN", "program": "dft", "energy_above_hull_meV_per_atom": 0, "magnetic_order": "none"}, "notes_on_the_results": {"notes": ["The bands are r²SCAN's, corrected by a fit to HSE06's own levels at 34 k-points. Near the edges the fit misses a point that is left out of it by about 3 meV, on average.", "The bands have a gap of 5.46 eV, against a gap of 4.36 eV in r²SCAN with spin–orbit coupling. HSE06 places f bands only roughly, so these results would be unreliable if the narrow f bands of La lay near a band edge, which this calculation doesn't tell.", "The sums count the calculated bands' states within 1.2 eV of the band edges, with BoltzTraP2's limit on the Fermi function's argument (fd._FD_XMAX) set to 60. For the second set, our script finds the mean squared velocity at each energy in bins of 0.005 meV, on up to eight randomly shifted k-meshes.", "BoltzTraP2 interpolated the bands from 479 k-points that symmetry leaves distinct, and misses further points near the edges by about 1 meV. The crystal's lattice planes lie up to 16.0 Å apart, so each k-point near a band edge was put on a line of 16 across the zone, at right angles to those planes. As a check, the sums were repeated with lines of half as many, and with a Fourier series that is smoother from one line to the next, each time with other random shifts. That changes the given tables of Seebeck coefficients and conductivities by 5% or less, with a coefficient's size taken as at least 86 μV/K and at most 500. Any that it changes by over 5%, or doesn't give, is null, as is an axis's coefficient wherever its conductivity is. So is any mass or power factor that rests on one, or itself changes by over 10%, or whose best doping isn't settled.", "The values without an axis are for grains of all orientations side by side. In so low a symmetry the axes are the conductivity's principal ones, which are found anew at each doping and temperature. It can conduct under 5% as well along the third as it does at best, so the coefficient there is of little use."]}, "run_times": {"this_property": ["r²SCAN+SOC single point with band energies, 4 runs (48 atoms, 15 k-points): from 60 s (bands at 4 k-points) to 96 s (bands at 23 k-points) on 16 vCPUs, summing to 5.1 min.", "Gaussian-process model of a hybrid's correction to the bands, 3 runs: 1 s each on 4 vCPUs (AMD EPYC), summing to 3 s.", "HSE06+SOC single point with band energies, 5 runs (48 atoms, 9 k-points, bands at 6 k-points, light settings): 6.8 to 25 min each on 8 vCPUs, summing to 66 min.", "r²SCAN+SOC single point with band energies, 11 runs (48 atoms, 15 k-points): from 2.3 min to 7.9 min (both of those: bands at 40 k-points) on 16 vCPUs (Intel Xeon), summing to 54 min.", "BoltzTraP2, band interpolation and Boltzmann transport, 3 runs (48 atoms, 32 bands): from 29 s (243 irreducible k-points) to 42 s (479 irreducible k-points) on 4 vCPUs (AMD EPYC), summing to 1.8 min.", "Together these used 25 vCPU-hours."]}}